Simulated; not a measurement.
{"material": "amorphous Ti₆₄Ni₃₆", "nominal_atomic_percent": {"Ni": 36.0, "Ti": 64.0}, "how_its_cells_were_made": "The learned potential PET-MAD-S 1.6 cooled 6 melts of about 100 atoms (starting temperature 1400 to 1700 K) at 11 to 14 K/ps, with its pressure corrected to DFT's, to 45% of their starting temperature, and then to 300 K in a few ps. VASP, in r²SCAN at one k-point, without spin, then relaxed each glass's atoms and volume at 0 K. So fast a quench leaves more disorder than a real glass has, and the composition may really crystallise or unmix.", "cell": "Number 5 of 6. One cell's values scatter about the glass's.", "atoms_in_the_cell": {"Ni": 36, "Ti": 64}, "structure": {"method": "A learned potential's quench, relaxed in r²SCAN by VASP.", "cubic_cell_side_angstrom": 11.331, "positions_angstrom": {"Ni": [[10.47, 4.01, 0.3], [10.18, 0.11, 4.05], [0.75, 0.35, 8.15], [2.73, 10.72, 2.72], [2.9, 3.75, 8.92], [7.99, 2.61, 9.1], [5.75, 9.47, 10.41], [8.85, 4.4, 4.89], [9.59, 8.31, 6.79], [10.07, 2.05, 10.18], [11.3, 3.66, 4.44], [8.21, 5.46, 0.16], [5.09, 11.14, 3.22], [5.07, 1.93, 11.17], [4.94, 1.51, 6.98], [2.55, 2.34, 7.01], [2.85, 4.31, 1.89], [8.58, 7.66, 1.21], [9.84, 1.88, 7.71], [10.36, 9.39, 8.94], [8.31, 10.08, 5.42], [10.93, 1.65, 1.04], [7.53, 3.09, 3.17], [1.84, 0.5, 0.7], [7.62, 0.32, 3.59], [1.72, 5.82, 3.85], [5.92, 5.65, 7.17], [4.52, 6.19, 0.81], [10.54, 9.02, 0.38], [6.34, 7.5, 8.81], [8.99, 0.15, 9.28], [2.26, 7.22, 8.13], [1.36, 7.29, 5.83], [1.27, 10.8, 4.79], [6.51, 9.31, 3.79], [4.83, 3.44, 3.46]], "Ti": [[3.1, 11.23, 7.02], [6.53, 5.11, 4.57], [8.9, 5.27, 2.53], [1.84, 9.28, 0.77], [4.42, 3.93, 6.35], [3.67, 9.29, 4.96], [3.69, 8.01, 10.53], [8.87, 9.49, 2.77], [7.0, 0.66, 10.52], [0.86, 8.08, 9.9], [2.99, 1.43, 9.64], [6.15, 4.53, 1.66], [10.58, 6.45, 0.18], [10.83, 6.1, 4.97], [1.14, 1.55, 2.99], [7.39, 0.87, 7.42], [9.65, 4.59, 9.3], [7.38, 3.58, 6.88], [6.05, 7.68, 5.66], [1.22, 9.28, 6.98], [8.26, 3.0, 0.28], [10.03, 10.88, 6.93], [1.63, 4.79, 6.79], [7.6, 9.39, 7.9], [10.95, 7.49, 2.55], [8.91, 1.71, 5.31], [0.6, 2.79, 8.71], [4.15, 5.8, 8.73], [8.39, 6.13, 7.13], [2.5, 3.62, 4.36], [9.8, 2.49, 2.92], [2.07, 6.64, 1.17], [4.29, 8.67, 2.0], [8.4, 9.55, 10.78], [3.59, 1.97, 1.93], [4.04, 4.11, 11.03], [1.93, 8.28, 3.52], [6.64, 7.14, 2.7], [5.48, 2.81, 8.88], [8.9, 0.33, 1.16], [1.38, 5.35, 9.98], [10.8, 9.08, 4.78], [5.16, 11.07, 8.78], [0.07, 10.44, 2.23], [4.3, 8.68, 7.63], [5.86, 10.6, 5.82], [4.15, 6.01, 3.29], [4.16, 10.94, 0.34], [6.32, 1.49, 1.93], [3.37, 1.01, 4.64], [8.49, 7.47, 4.58], [8.9, 7.33, 9.54], [11.28, 11.23, 10.49], [6.59, 10.0, 1.41], [0.6, 1.63, 5.81], [11.04, 6.64, 7.82], [6.87, 5.05, 9.56], [2.48, 10.15, 9.41], [0.39, 4.63, 2.21], [10.33, 3.98, 6.69], [3.56, 6.49, 5.89], [6.07, 2.02, 4.89], [6.42, 7.29, 11.24], [1.39, 2.9, 0.08]]}}, "density": {"method": "The volume that VASP's r²SCAN gave after the learned potential's quench.", "known_error": "Against 31 measured amorphous metals it was 3% high on average, and its root-mean-square error in a change was 9%.", "g_per_cm3": 5.91}, "resistivity": {"method": "Calculated by the Kubo–Greenwood formula, in r²SCAN without spin, by our plane-wave PAW DFT code, at 500 eV on a shifted 3×3×3 mesh. The formula's delta function is broadened to a half-width of 0.1 eV at 1/e of its height. The conductivity is averaged over the axes. The structure is VASP's relaxed one, with no thermal motion, so the temperature enters only by the Fermi function. Spin–orbit coupling, localisation beyond the cell, and a real sample's impurities, voids and surfaces are left out.", "known_error": "It narrowly missed our bar on 93 measured amorphous metals with under 40% of Mn, Fe and Co. It was about 10% low on average, and the root-mean-square error of the logarithm was 26% (32% among films), against 53% for one constant. By a split made afterwards, the 71 that are based on transition metals give 21% against 28%, with 83% of clearly different pairs in the right order, where our bar is 85%. All ten that measure over 300 µΩ cm came out at 0.4 to 0.7 of that. Only one of the 93 held nitrogen, and none was a boride or phosphide of an early transition metal.", "at_300_k_microohm_cm": 181.0, "at_other_broadenings_microohm_cm": {"0.05 eV": 183.0, "0.2 eV": 178.0, "0.4 eV": 170.0}, "notes_on_the_results": {"cautions": ["Among the checked alloys that were calculated at 100 to 200 µΩ cm, one constant did as well as this method (22%), so a small difference from another such alloy may not be real."]}}, "density_of_states": {"method": "Our sums over the same levels, in r²SCAN without spin, by our plane-wave PAW DFT code, each broadened by exp(−x²/s²) with s = 0.15 eV, and counting both spins.", "known_error": "It wasn't checked against measurements. A measured Sommerfeld coefficient is larger than the bare one, by the electrons' coupling to vibrations and spins.", "at_the_fermi_level_per_ev_and_atom": 1.1}, "run_times": ["r²SCAN ground state and Kubo–Greenwood sums in our DFT code (100 atoms): 326 s on 16 vCPUs (AMD EPYC)."]}